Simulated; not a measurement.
{"formula": "Pb2(BO3)F", "space_group": "P6_3/m", "property": "band gap", "method": {"name": "HSE06, without phonons or spin–orbit coupling, but for the values that name the coupling", "program": "dft", "known_error": "In our tests on ten halides of Tl or Pb, HSE06 without spin–orbit coupling missed the measured gap by 0.3 eV on average, either way."}, "notes": ["The change that spin–orbit coupling makes to the gap is from HSE06 made self-consistent with it.", "HSE06's band edges weren't searched for again with the coupling, so its gap with that may really be narrower.", "In our tests on five halides of Tl or Pb, HSE06's gap with the coupling was 0.4 to 1.0 eV narrower than the measured one."], "caution": "The crystal's structure or ground state is in some doubt; see the notes after the results.", "values": {"band_gap_eV": 4.43, "gap_type": "direct", "valence_top_at": "Γ", "conduction_bottom_at": "Γ", "least_direct_gap_eV": 4.43, "band_gap_with_spin_orbit_eV": 4.22, "least_direct_gap_with_spin_orbit_eV": 4.22}, "structure": {"cell": {"a": 7.292, "c": 14.668}, "sites": [["Pb", "12i", 0.0118, 0.3252, 0.1065], ["B", "6h", 0.0071, 0.6414, 0.25], ["O", "6h", 0.0014, 0.4489, 0.25], ["O", "12i", 0.0072, 0.7318, 0.1674], ["F", "2b", 0, 0, 0], ["F", "4f", "1/3", "2/3", 0.0705]], "relaxed_in": "r²SCAN", "starting_structure": "a measured one from the Crystallography Open Database"}, "ground_state": {"method": "r²SCAN", "program": "dft", "energy_above_hull_meV_per_atom": 0, "band_gap_eV": 3.78, "band_gap_with_spin_orbit_eV": 3.55, "magnetic_order": "none"}, "notes_on_the_results": {"notes": ["The remaining notes are on the crystal's structure and ground state.", "The ground state's band edges weren't searched for again with spin–orbit coupling, so its gap with that may be too wide."]}, "run_times": {"this_property": ["HSE06 single point with band energies (42 atoms, 18 k-points, bands at 2 k-points): 38 s on 32 vCPUs (AMD EPYC).", "HSE06 single point (42 atoms, 18 k-points): 33 s on 32 vCPUs (AMD EPYC).", "HSE06+SOC single point (42 atoms, 18 k-points): 2.6 min on 32 vCPUs (AMD EPYC).", "Together these used 2.0 vCPU-hours."]}}